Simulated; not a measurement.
{"formula": "La2PdN2", "space_group": "I4/mmm", "property": "band gap", "method": {"name": "HSE06, without phonons or spin–orbit coupling, but for the values that name the coupling", "program": "dft", "known_error": "In our tests on nine compounds of Pd, Pt or Ir without moments, none an oxide, fluoride or chloride, HSE06 missed the measured gap by 0.3 eV on average, either way."}, "notes": ["Coordinates of k are in the reciprocal axes of the conventional cell."], "values": {"band_gap_eV": 0.65, "gap_type": "direct", "valence_top_at": "zone-boundary point k = (0.5, 0.5, 0)", "conduction_bottom_at": "zone-boundary point k = (0.5, 0.5, 0)", "least_direct_gap_eV": 0.65, "band_gap_with_spin_orbit_eV": 0.63}, "structure": {"cell": {"a": 3.729, "c": 12.872}, "sites": [["La", "4e", 0, 0, 0.3495], ["Pd", "2a", 0, 0, 0], ["N", "4e", 0, 0, 0.1652]], "relaxed_in": "r²SCAN", "starting_structure": "a calculated one from the Alexandria database"}, "ground_state": {"method": "r²SCAN", "program": "dft", "energy_above_hull_meV_per_atom": 0, "band_gap_eV": 0.36, "magnetic_order": "none"}, "notes_on_the_results": {"notes": ["The gap with spin–orbit coupling is HSE06's, less the 0.02 eV that the coupling takes from the gap in r²SCAN on this structure."]}, "run_times": {"this_property": ["HSE06 single point with band energies (5 atoms, 147 k-points, bands at 5 k-points): 12 s on 16 vCPUs (AMD EPYC).", "HSE06 single point (5 atoms, 147 k-points): 9 s on 16 vCPUs (AMD EPYC).", "r²SCAN+SOC single point with band energies (5 atoms, 147 k-points, with a search for the band edges over many further k-points): 9 s on 16 vCPUs (AMD EPYC).", "Together these used 8.0 vCPU-minutes.", "Of these, the runs added for a study of the band edges with spin–orbit coupling (methods run: r²SCAN+SOC) used 2.4 vCPU-minutes.", "A calculation may also rest on runs that weren't added for it."]}}